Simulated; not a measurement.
{"formula": "CuAlTe2", "space_group": "I-42d", "property": "relaxed structure and ground state", "method": {"name": "RPBE", "program": "dft", "in_general": "The crystal is relaxed with density functional theory in a plane-wave PAW code, using RPBE, a GGA functional, with spin. DFT starts from a learned potential's guess (PET-MAD or PET-OMat) where that lies near the starting structure, and from the starting structure too where the guess goes far. A few collinear magnetic orders are tried wherever a moment survives, and the relaxation keeps the starting symmetry unless such an order lowers it. All this is at 0 K, for perfectly ordered crystals, without zero-point energy, spin–orbit coupling, a Hubbard U or long-range dispersion forces.", "caveats": ["Spin–orbit coupling, which is left out, may narrow this gap. In our tests on 257 tellurides, pooled over methods from PBE and r²SCAN to hybrids and G₀W₀, it took 0.2 eV off the gap in the median, and up to 0.6."]}, "values": {"volume_Å3_per_atom": 29.05, "density_g_per_cm3": 4.94, "formation_energy_eV_per_atom": -0.348, "band_gap_eV": 0.96, "least_direct_gap_eV": 0.96, "magnetic_order": "none"}, "structure": {"cell": {"a": 6.166, "c": 12.228}, "sites": [["Cu", "4a", 0, 0, 0], ["Al", "4b", 0, 0, 0.5], ["Te", "8d", 0.2438, 0.25, 0.125]], "relaxed_in": "RPBE", "starting_structure": "a calculated one from the Materials Project", "before_relaxation": {"space_group": "I-42d", "cell": {"a": 6.035, "c": 12.012}, "sites": [["Cu", "4a", 0, 0, 0], ["Al", "4b", 0, 0, 0.5], ["Te", "8d", 0.2416, 0.25, 0.125]]}}, "measured": ["Measured at an unlisted temperature: a = 5.976 Å and c = 11.804 Å (Hahn et al., Zeitschrift für anorganische und allgemeine Chemie 271, 153, 1953; COD 1542203). The relaxed volume is 10.3% larger. Only the cell is compared, since that entry's coordinates are uncertain."], "notes_on_the_results": {"notes": ["Relaxed CuAlTe₂: space group I-42d, 8 atoms in the primitive cell, 29.05 Å³ per atom, 4.94 g/cm³", "Neighbours: Cu has 4 Te at 2.64 Å [CuTe₄ tetrahedron]. Al has 4 Te at 2.68 Å [AlTe₄ tetrahedron]. Te has 2 Cu at 2.64 Å and 2 Al at 2.68 Å.", "Formation energy: −0.348 eV per atom, from fcc Cu (space group Fm-3m), fcc Al (space group Fm-3m) and trigonal Te (space group P3_121).", "Magnetism: no moments survive from a start with parallel spins.", "Band gap (RPBE): 0.96 eV, direct, at Γ. Spin–orbit coupling, which is left out, may narrow this gap. In our tests on 257 tellurides, pooled over methods from PBE and r²SCAN to hybrids and G₀W₀, it took 0.2 eV off the gap in the median, and up to 0.6."]}, "run_times": {"this_calculation": ["RPBE single point, 3 runs (8 atoms): from 9 s (200 k-points) to 12 s (75 k-points, spin-polarised) on 4 vCPUs (AMD EPYC), summing to 31 s.", "RPBE relaxation, 2 runs (8 atoms, 75 k-points): 8 s (2 steps) and 9 s (6 steps) on 4 vCPUs (AMD EPYC).", "RPBE single point with band energies, 2 runs (8 atoms, 5×5×5 k-mesh): 7 s (bands at 3 k-points) and 15 s (bands at 61 k-points) on 4 vCPUs (AMD EPYC).", "Together these used 4.7 vCPU-minutes."]}}